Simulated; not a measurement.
{"formula": "Sc4Ru7Si6", "space_group": "Im-3m", "property": "Bader charges", "method": {"name": "r²SCAN, with Bader's analysis of the density", "program": "our DFT code", "known_error": "In our tests on over 100 crystals, our DFT code's and VASP's mean charges of an element differed by 0.01 e in the median, and by about 0.3 e at most, in perchlorates, where our DFT code's match a calculation with all the electrons."}, "notes": ["Sites are numbered by element in the order of the structure's list, and are given only where an element's atoms differ by 0.05 e or more.", "A Bader charge is not an oxidation state: in a salt it's usually smaller, and in an alloy it also counts how the atoms share the space.", "Our own script averages the atoms' charges, and gives any maximum of the density on a bond between two like atoms of a non-metal or metalloid to those atoms.", "Electrons between the atoms, as in an electride, count as an atom's unless the density has a maximum there."], "values": {"mean_charges_e": {"Sc": 1.62, "Ru": -0.81, "Si": -0.14}, "charges_of_unlike_sites_e": {"Ru1": -1.03, "Ru2": -0.77}, "mean_basin_volumes_Å3": {"Sc": 9.9, "Ru": 17.8, "Si": 15.1}}, "structure": {"cell": {"a": 7.99}, "sites": [["Sc", "8c", 0.25, 0.25, 0.25], ["Ru", "2a", 0, 0, 0], ["Ru", "12d", 0.25, 0, 0.5], ["Si", "12e", 0.3138, 0, 0]], "relaxed_in": "r²SCAN", "starting_structure": "a calculated one from the Alexandria database"}, "ground_state": {"method": "r²SCAN", "program": "our DFT code", "energy_above_hull_meV_per_atom": 99, "magnetic_order": "none"}, "run_times": {"this_property": ["Our DFT code, r²SCAN single point with Bader charges (17 atoms, 7×7×7 k-mesh): 35 s on 4 vCPUs (Intel Xeon)."]}}